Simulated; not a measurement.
{"formula": "BaNb2V2O11", "space_group": "R-3m", "property": "lattice thermal conductivity", "of": {"temperature_K": 300}, "method": {"name": "harmonic phonons by finite displacements in r²SCAN", "program": "Our DFT code for the forces and phonopy 4.13 for the interpolation, with our own scripts for the force constants and sums", "known_error": "In our tests of r²SCAN, 11 of 136 crystals with a measured structure had an imaginary mode, and in 7 crystals whose lowest mode was at 20i to 73i cm⁻¹, VASP's lay within 9 cm⁻¹ of it."}, "notes": ["The remaining notes are on the crystal's structure and ground state.", "In our tests on thirteen oxides of pentavalent V, the gap in r²SCAN was from 13% narrower than the measured one to 30% wider, and more often wider."], "caution": "Some of these results are doubtful; see the notes after them.", "values": {"conductivity_W_per_m_K": null}, "structure": {"cell": {"a": 5.556, "c": 28.258}, "sites": [["Ba", "3a", 0, 0, 0], ["Nb", "6c", 0, 0, 0.1306], ["V", "6c", 0, 0, 0.3982], ["O", "6c", 0, 0, 0.3402], ["O", "9d", 0.5, 0, 0.5], ["O", "18h", 0.1616, 0.8384, 0.0831]], "relaxed_in": "r²SCAN", "starting_structure": "a calculated one from the Materials Project"}, "ground_state": {"method": "r²SCAN", "program": "our DFT code", "energy_above_hull_meV_per_atom": 0, "magnetic_order": "none"}, "notes_on_the_results": {"notes": ["No conductivity was calculated, since the Boltzmann equation needs every phonon to be real.", "There are imaginary modes at 3 of the 4 wavevectors that were calculated. The lowest calculated mode is 40i cm⁻¹ at Γ. It has 61% of its kinetic energy on O and 33% on Ba. O moves furthest. So the crystal would distort at 0 K, unless zero-point motion prevents it. Heat can make such a structure stable, which harmonic phonons can't show."]}, "run_times": {"this_property": ["Our DFT code, r²SCAN single point (16 atoms, 128 k-points): 18 s on 4 vCPUs (AMD EPYC).", "Our DFT code, r²SCAN single point, 54 runs: from 11 s (16 atoms, 128 k-points) to 61 s (32 atoms, 64 k-points) on 16 vCPUs (AMD EPYC), summing to 25 min.", "Our DFT code, r²SCAN DFPT permittivity and Born charges with their ground state (16 atoms, 64 k-points, further k-points of its own for the field's response): 52 s on 4 vCPUs (Intel Xeon Platinum 8488C).", "phonopy, phonon spectrum and thermal properties from given force constants (16 atoms): 4 s on 4 vCPUs (AMD EPYC).", "phonopy, phonon density of states from given force constants (16 atoms): 3 s on 4 vCPUs (AMD EPYC).", "Together these used 6.7 vCPU-hours."]}}